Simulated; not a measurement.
{"formula": "MgTiPdZn", "space_group": "F-43m", "property": "Bader charges", "method": {"name": "r²SCAN, with Bader's analysis of the density", "program": "our DFT code", "known_error": "In our tests on over 100 crystals, our DFT code's and VASP's mean charges of an element differed by 0.01 e in the median, and by about 0.3 e at most, in perchlorates, where our DFT code's match a calculation with all the electrons."}, "notes": ["A Bader charge is not an oxidation state: in a salt it's usually smaller, and in an alloy it also counts how the atoms share the space.", "Our own script averages the atoms' charges, and gives any maximum of the density on a bond between two like atoms of a non-metal or metalloid to those atoms.", "Electrons between the atoms, as in an electride, count as an atom's unless the density has a maximum there."], "structure": {"cell": {"a": 6.304}, "sites": [["Mg", "4a", 0, 0, 0], ["Ti", "4b", 0.5, 0.5, 0.5], ["Pd", "4c", 0.25, 0.25, 0.25], ["Zn", "4d", 0.75, 0.75, 0.75]], "relaxed_in": "r²SCAN", "starting_structure": "a calculated one from the Open Quantum Materials Database"}, "values": {"mean_charges_e": {"Mg": 1.58, "Ti": 1.31, "Pd": -1.96, "Zn": -0.92}, "mean_basin_volumes_Å3": {"Mg": 5.4, "Ti": 11.3, "Pd": 26.1, "Zn": 19.7}}, "ground_state": {"method": "r²SCAN", "program": "our DFT code", "energy_above_hull_meV_per_atom": 84, "magnetic_order": "none"}, "run_times": {"this_property": ["Our DFT code, r²SCAN single point with Bader charges (4 atoms, 15×15×15 k-mesh): 13 s on 4 vCPUs (AMD EPYC)."]}}